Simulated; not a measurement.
{"formula": "Cs2RuCl4F2", "space_group": "I4/mmm", "property": "altermagnetism and spin splitting", "method": {"name": "r²SCAN+rVV10", "program": "dft", "known_error": "Its classing of a given order agreed with a second analysis for all 137 antiferromagnets in our tests, so it is as sure as the calculated order and structure."}, "notes": ["These values belong to the calculated collinear order, which may well not be the real one, and another order would have others.", "The remaining notes are on the crystal's structure and ground state.", "Without a U, the gap in r²SCAN+rVV10 of a compound with moments on an open d shell can be several times too narrow.", "r²SCAN+rVV10 can choose the wrong magnetic order, or give one to a crystal that really has none."], "caution": "The crystal's structure or ground state is in some doubt; see the notes after the results.", "structure": {"cell": {"a": 6.977, "c": 10.029}, "sites": [["Cs", "4d", 0, 0.5, 0.25], ["Ru", "2a", 0, 0, 0], ["Cl", "8h", 0.2383, 0.2383, 0], ["F", "4e", 0, 0, 0.1889]], "relaxed_in": "r²SCAN+rVV10", "starting_structure": "a calculated one, made by putting other elements into a structure from the Materials Project or the Crystallography Open Database and relaxing it with the learned potential PET-OMat"}, "values": {"is_altermagnet": false, "largest_spin_moment_within_a_sphere_μB": 1.15}, "ground_state": {"method": "r²SCAN+rVV10", "program": "dft", "energy_above_hull_meV_per_atom": 14, "magnetic_order": "antiferromagnetic", "kind_of_order_is_decided_in_this_method": false}, "notes_on_the_results": {"notes": ["In the calculated order, spins are opposed in all of the Ru–Ru pairs at 6.98 Å and in half at 7.03 Å. The real crystal's pattern can be another.", "It isn't an altermagnet, since a translation takes one spin's atoms to the other's, which makes the two spins' bands the same at every k-point. None of the orders that were searched is one.", "The remaining notes are on the crystal's structure and ground state.", "The magnetic order is undecided, since the lowest states are too close to rank with confidence.", "The gap depends on the order: in r²SCAN+rVV10 and on the same k-points, another state, with a net moment of 2.0 μB per formula unit, has a gap that is 0.16 eV narrower.", "The ground state leaves out spin–orbit coupling, which is strong on Ru, and can change or remove the moments, and with them the order and any gap."]}}